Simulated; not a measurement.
{"formula": "WFe2B4", "space_group": "Immm", "property": "optical response and colour of a metal", "method": {"name": "r²SCAN", "program": "dft", "known_error": "In our tests on 21 metals, its reflectance near 633 nm missed the measured one by 4 percentage points in the median, but by 19 to 28 in copper, TiN and AuAl₂, and in an earlier test by 38 in VN."}, "notes": ["The spectrum is that of independent particles, without local fields or spin–orbit coupling. The free electrons' damping isn't calculated, but taken as 0.1 eV. The transitions between bands are smeared by 0.1 eV, and their lifetimes, which would smooth peaks and dips, are left out.", "A reflectance is a flat surface's at normal incidence, and the colour is that of its mirror reflection in daylight. They and ε are means over polarisations. The film is free-standing and has that mean ε, and the sunlight is AM1.5G. The sphere is far smaller than the wavelength, and a value for a range is a mean over photon energy.", "These are the figures of the magnetic order that is given, and can change much with that order. The plasma energy and colour can be far off if the moments are false. Its magnetic order, with its orbitals, has less symmetry than the structure, and so adds to any difference between polarisations. Domains, or warmth, would average that part out.", "The lowest plasmon is taken as the first energy at which ε₁ rises through zero with an ε₂ under 2, or under 5 if that zero is sharp.", "The remaining notes are on the crystal's structure and ground state.", "r²SCAN puts the magnetic metals Cr, Fe and Co too low in energy beside many of their compounds, so one that has been made can seem unstable, most of all where that element is among its competing phases.", "r²SCAN can give a metal moments that are too large, or that the real one lacks, and can choose the wrong order."], "caution": "The crystal's structure or ground state is in some doubt; see the notes after the results.", "values": {"unscreened_plasma_energy_of_free_electrons_eV": 3.66, "polarisation_of_plasmon_and_onset": "along a", "lowest_plasmon_eV": null, "interband_onset_eV": null, "reflectance_percent": {"450 nm": 50, "550 nm": 53, "633 nm": 54, "650 nm": 54}, "permittivity_at_633_nm": {"ε1": 5.6, "ε2": 25}, "interband_ε2": {"0.5 eV": 57, "0.75 eV": 40, "1 eV": 36, "1.25 eV": 30, "1.5 eV": 26, "2 eV": 25, "3 eV": 16, "5 eV": 10}, "colour_CIELAB": {"L*": 78, "a*": 0, "b*": 3, "C*": 3}, "sunlight_absorbed_by_an_opaque_piece_percent": 44, "daylight_through_a_10_nm_film_percent": 20, "width_of_hyperbolic_range_eV": null, "absorption_of_a_small_sphere_in_water_um2_per_um3": {"400 to 700 nm": 12, "700 to 1350 nm": 4.6}, "mean_interband_ε2_from_800_to_2500_nm": 36}, "structure": {"cell": {"a": 2.967, "b": 3.11, "c": 12.685}, "sites": [["W", "2a", 0, 0, 0], ["Fe", "4j", 0.5, 0, 0.184], ["B", "4i", 0, 0, 0.4271], ["B", "4j", 0.5, 0, 0.35]], "relaxed_in": "r²SCAN", "starting_structure": "a calculated one, made by putting other elements into a structure from the Materials Project or the Crystallography Open Database and relaxing it with the learned potential PET-OMat"}, "ground_state": {"method": "r²SCAN", "program": "dft", "energy_above_hull_meV_per_atom": 56, "magnetic_order": "antiferromagnetic"}, "notes_on_the_results": {"notes": ["The free electrons' plasma energy is 3.66 eV (4.2 along a, 3.7 along b and 3.0 along c). The plasmon is given for light polarised along a, where the crystal conducts best. That polarisation's ε₁ first rises through zero at 0.82 eV, but with an ε₂ of 37 that is too damped to count as a plasmon. That polarisation has no plasmon up to 24 eV.", "For light polarised along a, the ε₂ of the transitions between bands is already over 1 at 0.3 eV, the lowest energy that is looked at, so no onset is given.", "At 633 nm, depending on the polarisation, it reflects 51% along a, 55% along b and 57% along c, a contrast of 6 points.", "The absorption of a small sphere of it in water has no strong, clear peak between 0.5 and 5 eV, but rises to 42 μm² per μm³ by 5 eV. The sphere's plasmon needs ε₁ near −3.5 and a small ε₂.", "From 2.77 eV to 3.73 eV, ε₁ is negative for one polarisation and positive for another, and that is the widest of several such stretches. But to count as hyperbolic it has to be larger in size than ε₂ in both, and no such range is 0.05 eV wide. Within that stretch it comes nearest at 3.24 eV, where ε is 2.1 + 16i along a, −1.5 + 17i along b and 1.2 + 14i along c.", "The order of its spins splits polarisations that the structure makes alike, so its contrast between polarisations and any hyperbolic range may owe something to that order, and aren't given as values.", "The remaining notes are on the crystal's structure and ground state.", "In its magnetic order, a distortion strains the crystal by up to 0.2%, which is averaged out in the structure that is given."]}, "run_times": {"this_property": ["r²SCAN single point with independent-particle optics (14 atoms, 864 k-points, 133 bands, k·p interpolation between the k-points, spin-polarised): 2.3 min on 16 vCPUs (AMD EPYC)."]}}